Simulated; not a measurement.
{"formula": "NaSeBr4", "space_group": "P-1", "property": "electric field gradients and quadrupole couplings", "method": {"name": "r²SCAN+rVV10", "program": "dft", "known_error": "In our tests on 74 crystals, none a known magnet or with a U, 83 quadrupole couplings lay typically 10% from the measured ones, but small ones can be far off, and in four salts with nearly degenerate d orbitals Fe's Mössbauer splittings were mostly 1.6 to 3 times too large."}, "notes": ["The gradients are for atoms at rest. Vzz is the tensor's principal value of largest size. A coupling is the size of eQVzz/h, for the isotope's tabulated quadrupole moment Q (Stone, IAEA, INDC(NDS)-0833, 2021). A site's number counts its element's sites in the structure's order.", "The gradients are those of the magnetic state, whose order, uneven filling of the orbitals or slight distortion can give a site a gradient or an asymmetry that the structure's symmetry forbids. Where it makes a site's atoms differ, the largest is given. An NQR line leaves out the hyperfine field of that order, which would split it.", "The remaining notes are on the crystal's structure and ground state.", "r²SCAN+rVV10 can choose the wrong magnetic order, or give one to a crystal that really has none."], "caution": "The crystal's structure or ground state is in some doubt; see the notes after the results.", "values": {"sites": {"Na": {"Vzz_1e21_V_per_m2": -0.38, "asymmetry": 0.3, "isotope": "23Na", "quadrupole_coupling_size_MHz": 0.959, "highest_NQR_line_MHz": 0.487}, "Se": {"Vzz_1e21_V_per_m2": -46.3, "asymmetry": 0.05}, "Br1": {"Vzz_1e21_V_per_m2": 33.3, "asymmetry": 0.79, "Vzz_axis": "towards a neighbouring Se", "isotope": "79Br", "quadrupole_coupling_size_MHz": 249, "highest_NQR_line_MHz": 137}, "Br2": {"Vzz_1e21_V_per_m2": 42.7, "asymmetry": 0.08, "Vzz_axis": "towards a neighbouring Se", "isotope": "79Br", "quadrupole_coupling_size_MHz": 319, "highest_NQR_line_MHz": 160}}}, "structure": {"cell": {"a": 4.25, "b": 6.315, "c": 6.958, "alpha": 101.34, "beta": 91.28, "gamma": 101.2}, "sites": [["Na", "1a", 0, 0, 0], ["Se", "1f", 0.5, 0, 0.5], ["Br", "2i", 0.1716, 0.2568, 0.3959], ["Br", "2i", 0.4238, 0.7521, 0.1523]], "relaxed_in": "r²SCAN+rVV10", "starting_structure": "a calculated one from the Alexandria database"}, "ground_state": {"method": "r²SCAN+rVV10", "program": "dft", "energy_above_hull_meV_per_atom": 58, "magnetic_order": "antiferromagnetic"}, "notes_on_the_results": {"notes": ["By Löwdin's projections, Br1's p orbital along the axis of Vzz holds 1.53 electrons, and the two across it 1.86 each on average; Br2's p orbital along the axis of Vzz holds 1.51 electrons, and the two across it 1.93 each on average. These counts move charge from anions to cations, so they compare only between sites with like neighbours, and to about 0.03 electron. In our tests such counts followed large changes of a gradient, but not always those of about 10%.", "The remaining notes are on the crystal's structure and ground state.", "In r²SCAN+rVV10, a gap as narrow as this crystal's is often half the real one, or less."]}, "run_times": {"this_property": ["r²SCAN+rVV10 single point with electric field gradients (12 atoms, 252 k-points, spin-polarised): 61 s on 16 vCPUs (Intel Xeon).", "r²SCAN+rVV10 single point (12 atoms, 252 k-points, spin-polarised): 72 s on 16 vCPUs (Intel Xeon).", "Together these used 35 vCPU-minutes."]}}